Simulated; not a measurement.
{"formula": "CuMn5Te8", "space_group": "F-43m", "property": "Bader charges", "method": {"name": "r²SCAN+rVV10, with Bader's analysis of the density", "program": "our DFT code", "known_error": "In our tests on over 100 crystals, our DFT code's and VASP's mean charges of an element differed by 0.01 e in the median, and by about 0.3 e at most, in perchlorates, where our DFT code's match a calculation with all the electrons."}, "notes": ["Sites are numbered by element in the order of the structure's list, and are given only where an element's atoms differ by 0.05 e or more.", "A Bader charge is not an oxidation state: in a salt it's usually smaller, and in an alloy it also counts how the atoms share the space.", "Our own script averages the atoms' charges, and gives any maximum of the density on a bond between two like atoms of a non-metal or metalloid to those atoms.", "Electrons between the atoms, as in an electride, count as an atom's unless the density has a maximum there.", "The values leave out spin–orbit coupling.", "The remaining notes are on the crystal's structure and ground state.", "r²SCAN+rVV10 can give a metal moments that are too large, or that the real one lacks, and can choose the wrong order.", "r²SCAN's large moments on Mn made several metals' volumes over 5% too large in our tests."], "caution": "The crystal's structure or ground state is in some doubt; see the notes after the results.", "structure": {"cell": {"a": 11.418}, "sites": [["Cu", "4a", 0, 0, 0], ["Mn", "4c", 0.25, 0.25, 0.25], ["Mn", "16e", 0.628, 0.628, 0.628], ["Te", "16e", 0.3836, 0.3836, 0.3836], ["Te", "16e", 0.8703, 0.8703, 0.8703]], "relaxed_in": "r²SCAN+rVV10", "starting_structure": "a calculated one from the Alexandria database"}, "values": {"mean_charges_e": {"Cu": 0.24, "Mn": 0.95, "Te": -0.62}, "charges_of_unlike_sites_e": {"Te1": -0.68, "Te2": -0.57}, "mean_basin_volumes_Å3": {"Cu": 17.2, "Mn": 13.6, "Te": 35.8}}, "ground_state": {"method": "r²SCAN+rVV10", "program": "our DFT code", "energy_above_hull_meV_per_atom": 27, "magnetic_order": "ferromagnetic"}, "notes_on_the_results": {"notes": ["The remaining notes are on the crystal's structure and ground state.", "The Mn ions lie on a symmetry axis and, by a rough count from the net moment, may have their d level partly filled, and no run started from a Jahn–Teller distortion that alternates from ion to ion. So r²SCAN+rVV10 could have missed a gap that needs such a distortion, or an order of the orbitals or charges."]}, "run_times": {"this_property": ["Our DFT code, r²SCAN+rVV10 single point with Bader charges (14 atoms, 6×6×6 k-mesh, spin-polarised): 37 s on 16 vCPUs (AMD EPYC)."]}}